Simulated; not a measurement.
{"fragment": "SiH3SiH2SiH2", "formula": "Si3H7", "covered_by": "CH3O*, 12 in the cell, or 7.9 a nm²", "face": "TaSi₂(10-12)", "about": "Part of a network of reactions for the thermal atomic layer deposition of TaSi2 on itself. The slab was cut from the crystal at rev-vdW-DF2's lattice (a = 4.800, c = 6.586 Å), and is 7.6 Å thick, with its lowest 52% of atoms held and Si outermost. In rev-vdW-DF2 it had the lowest surface energy of 24 endings of 6 low-index faces that aren't polar, each in its smallest cell, at chemical potentials midway between those of the film's equilibria with its two neighbouring solids. In rev-vdW-DF2's tests of this slab with Cl, CO and an adatom, a finer k-mesh than the energies' moved an energy of adsorption by up to 0.009 eV (0.6%), a wider cell (where the site was the same) by 0.01 eV (0.7%), and more held layers by 0.06 eV (3.8%), where the percentages are of those energies' mean size.", "method": "Plane-wave PAW DFT in our DFT code. rev-vdW-DF2 made the structures and vibrations, from starts that learned potentials proposed, and r²SCAN+rVV10, optB88-vdW and RPBE are single points on those structures. optB88-vdW is close kin to rev-vdW-DF2, so their agreement shows little. RPBE has no dispersion, so it binds large fragments too weakly, to the slab and to each other. A star marks what is adsorbed. Energies are electronic, with no zero-point energy unless they say so. PET-MAD ran with D3 dispersion. The slab is Ta27Si60, with its lowest 45 atoms held, in a cell of 1.53 nm² by 27.5 Å, with a dipole correction. Its k-mesh is 2×2 shifted for structures and 3×3 shifted for energies, which are extrapolated from a Gaussian smearing of 0.2 eV. Each energy had a search for lower electronic states. rev-vdW-DF2's also tested for a magnet, and the other methods have spin only where it found one. In a bond or a structure the slab's atoms are marked (s) and the layer's (l), and z is from the slab's highest atom under the layer alone. Atoms count as bonded within 1.22 times the sum of their covalent radii plus 0.1 Å, and hollows of different stacking aren't told apart. Wavenumbers are with the slab held still, so by the reduced mass the stretch of a bond to one of its atoms is too low, by up to about half where that atom is much the lighter. The layer is held still too, so the stretch of a heavy atom's bond to one of its light atoms can be several times too low. The layer's copies are spectators, and whatever the equation names is added to them. Every structure has that same count, which stay whole on the slab but are arranged anew, and its energy is taken against the layer alone, as its own search arranged it, which needn't be the lowest way. What is added can squeeze the spectators into the rest of a small cell, which can cost more than on a wide face at this coverage. Only a metal atom that is added, bare or in a complex, may bond to spectators, and not if one of its ligands is their like. Any other bond to one counts as another species, and so as another step. Whether such a layer would form, or last at a process's temperature, isn't tested here.", "the_layer_alone_in_rev-vdW-DF2": {"copies_by_their_bonds": {"O to 1 Si and 1 Ta": 7, "O to 1 Si": 5}, "it_rebuilds_the_face": "It moves atoms of the slab by up to about 1.5 Å."}, "known_errors": ["Against 9 binding energies of H, O and small molecules on Ru, Rh and Ir, derived from measurements, the mean absolute error was 0.33 eV (29% of the mean size) in rev-vdW-DF2, 0.49 (43%) in r²SCAN+rVV10, 0.33 (29%) in optB88-vdW and 0.29 (25%) in RPBE. In rev-vdW-DF2, all of them were too strong. RPBE's error is mostly that of NH₃ and two alkanes, which it binds too weakly or not at all. In rev-vdW-DF2, 7 differences between them of over 0.2 eV (0.61 on average) were 25% off, and 100% had the right sign. So rev-vdW-DF2 missed our pass mark (0.2 eV and 25%, with differences under 50% off and 85% right in sign). Trends between faces are barely tested. No measured case had a halogen, a precursor or a large ligand, or was on Mo or a compound.", "That check is of clean faces. Among spectators only two values were checked, water's binding among O on Ru and CO's barrier to burning among O on Rh (with 0.44 of a layer, against the measured 0.5), and the mean absolute error was 0.18 eV (20% of the mean size) in rev-vdW-DF2, 0.33 (37%) in r²SCAN+rVV10, 0.18 (21%) in optB88-vdW and 0.27 (30%) in RPBE. These are too few for a pass.", "A lower arrangement may exist. A fragment that is no step's reactant has seldom had such a start.", "Of 161 random states and tops on covered faces, a search twice as long from another seed found one lower by over 0.1 eV for 29 (18%), by 1.12 eV at most, and only a higher one for 25. It found one for 1 of the 2 that had none.", "In 14 random cases with no spin in the narrower cells, VASP's r²SCAN+rVV10 gave the saddles' heights over their two ends within 0.008 eV of this program's on average (1.0% of their mean size), and 0.04 eV at worst."], "search": "The learned potential PET-MAD relaxed 118 starts, and then 128 changes to the lowest. Some were set aside, as it broke up (29 starts); one of the slab's atoms left its site (14 starts); it bonded to a spectator (11 starts); a spectator rose out of contact with the slab (5 starts); two spectators came within bonding distance (2 starts); a spectator broke up (1 start). Another learned potential relaxed the lowest again. DFT relaxed 4 of the proposed structures.", "reaction": "3 SiH4(g) → SiH3SiH2SiH2* + 2.5 H2(g)", "its_energy_eV": {"covered": {"r²SCAN+rVV10": -0.21, "optB88-vdW": -0.22, "RPBE": 1.13, "signs": "differ, but only by RPBE's"}, "clean": {"rev-vdW-DF2": -1.63, "r²SCAN+rVV10": -1.74, "optB88-vdW": -1.34, "RPBE": -0.37}}, "rise_from_the_clean_face_eV": {"r²SCAN+rVV10": 1.53, "optB88-vdW": 1.11, "RPBE": 1.5, "signs": "agree"}, "in_rev-vdW-DF2": {"bonded": "Si to 1 Si", "bonded_on_the_clean_face": "Si to 1 Si and 1 Ta; H to 1 Ta (×3); Si to 1 Si and 2 Ta", "bonds_to_the_slab_Å": {"Si1–Si(s)": [2.4]}, "own_bonds_Å": {"Si1–H2": 1.51, "Si1–H3": 1.5, "Si1–Si4": 2.37, "Si4–H5": 1.5, "Si4–H6": 1.5, "Si4–Si7": 2.35, "Si7–H8": 1.5, "Si7–H9": 1.5, "Si7–H10": 1.5}, "bader_charge_e": -0.25, "bader_charges_e": {"Si1": 1.22, "Si4": 1.21, "Si7": 1.86}, "work_function_eV": {"the_layer_alone": 2.82, "with_it": 3.35}, "wavenumbers_cm-1": "36 49 82 98 124 139 178 246 362 394 428 464 487 508 617 648 696 729 854 902 917 920 924 2078 2105 2111 2120 2133 2136 2141", "to_the_nearest_spectators_Å": ["H3–H(l) 2.17", "H2–H(l) 2.18", "H5–H(l) 2.32"]}, "doubts": ["Some of these results are doubtful; see the notes after them."], "notes_on_the_results": {"doubts": ["SiH3SiH2SiH2*, with the layer, moves an atom of the slab by about 1.56 Å, so it doesn't simply lie on the face as that was cut.", "In rev-vdW-DF2 1 of 4 starts of SiH3SiH2SiH2* on the clean face didn't stay as they were. The lowest of those became SiH3SiHSiH* + 2 H*, 0.05 eV above the given state, which may be short-lived."]}, "run_times": ["a search for a fragment's layers with the learned potential PET-MAD (197 atoms): 11,168 s on 16 vCPUs (AMD EPYC).", "anneals by molecular dynamics, and relaxations with a learned potential, and not DFT (147 atoms): 72 s on one shared H100.", "relaxations with a learned potential, and not DFT, 2 runs (147 to 157 atoms): 2 to 4 s each on one shared H100.", "rev-vdW-DF2 relaxation of a slab in our DFT code, 9 runs (147 to 157 atoms): 308 to 710 s each on 16 vCPUs (AMD EPYC, Intel Xeon).", "rev-vdW-DF2 single point on a slab in our DFT code, with a search for lower electronic states, 6 runs (147 to 157 atoms): 39 to 768 s each on 16 vCPUs (AMD EPYC, Intel Xeon).", "a search for a fragment's poses with the learned potential PET-MAD (97 atoms): 766 s on 16 vCPUs (AMD EPYC).", "a search for a fragment's poses among spectators with the learned potential PET-MAD (157 atoms): 2,714 s on 16 vCPUs (Intel Xeon).", "r²SCAN+rVV10 single point on a slab in our DFT code, with a search for lower electronic states, 3 runs (147 to 157 atoms): 164 to 864 s each on 16 vCPUs (AMD EPYC, Intel Xeon).", "optB88-vdW single point on a slab in our DFT code, with a search for lower electronic states, 3 runs (147 to 157 atoms): 89 to 214 s each on 16 vCPUs (AMD EPYC, Intel Xeon).", "RPBE single point on a slab in our DFT code, with a search for lower electronic states, 3 runs (147 to 157 atoms): 68 to 134 s each on 16 vCPUs (AMD EPYC, Intel Xeon).", "rev-vdW-DF2 force constants of an adsorbate by finite differences in our DFT code, 2 runs (157 atoms): 591 to 604 s each on 16 vCPUs (AMD EPYC)."]}